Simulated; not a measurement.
{"formula": "MnPt2Te6", "space_group": "C2/m", "property": "Bader charges", "method": {"name": "r²SCAN+rVV10, with Bader's analysis of the density", "program": "our DFT code", "known_error": "In our tests on over 100 crystals, our DFT code's and VASP's mean charges of an element differed by 0.01 e in the median, and by about 0.3 e at most, in perchlorates, where our DFT code's match a calculation with all the electrons."}, "notes": ["Sites are numbered by element in the order of the structure's list, and are given only where an element's atoms differ by 0.05 e or more.", "A Bader charge is not an oxidation state: in a salt it's usually smaller, and in an alloy it also counts how the atoms share the space.", "Our own script averages the atoms' charges, and gives any maximum of the density on a bond between two like atoms of a non-metal or metalloid to those atoms.", "Electrons between the atoms, as in an electride, count as an atom's unless the density has a maximum there.", "The values leave out spin–orbit coupling.", "The remaining notes are on the crystal's structure and ground state.", "r²SCAN+rVV10 can give a metal moments that are too large, or that the real one lacks, and can choose the wrong order."], "values": {"mean_charges_e": {"Mn": 0.87, "Pt": -0.42, "Te": -0.01}, "charges_of_unlike_sites_e": {"Te1": -0.03, "Te2": 0.27, "Te3": -0.25}, "mean_basin_volumes_Å3": {"Mn": 12.5, "Pt": 20.3, "Te": 31.9}}, "structure": {"cell": {"a": 12.263, "b": 3.958, "c": 10.942, "beta": 113.1}, "sites": [["Mn", "2a", 0, 0, 0], ["Pt", "4i", 0.3343, 0, 0.6663], ["Te", "4i", 0.0044, 0, 0.252], ["Te", "4i", 0.3253, 0, 0.4181], ["Te", "4i", 0.3353, 0, 0.9133]], "relaxed_in": "r²SCAN+rVV10", "starting_structure": "a calculated one from the Alexandria database"}, "ground_state": {"method": "r²SCAN+rVV10", "program": "our DFT code", "energy_above_hull_meV_per_atom": 35, "magnetic_order": "ferromagnetic"}, "notes_on_the_results": {"notes": ["The remaining notes are on the crystal's structure and ground state.", "Spin–orbit coupling takes the ground state's density of states at the Fermi level from 0.28 to 0.34 per eV per atom."]}, "run_times": {"this_property": ["Our DFT code, r²SCAN+rVV10 single point with Bader charges (9 atoms, 432 k-points, spin-polarised): 44 s on 16 vCPUs (AMD EPYC)."]}}